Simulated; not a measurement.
{"formula": "SrVMoO6", "space_group": "P1", "property": "dielectric response", "method": {"name": "r²SCAN+U (U = 1 eV on V and 2.7 eV on Mo) finite displacements for the vibrations and the Born charges, by forces and Berry phases, and HSE06 perturbation theory for the electronic permittivity, at 0 K, in its magnetic order", "program": "dft", "known_error": "In our tests of this method on magnetic insulators in which HSE06 gave a value, most of them with a U, the electronic permittivity was typically 5% from the measured one (12 crystals, whose mean errors reached 10%), and the static one typically 7% (15, many measured at room temperature, whose mean errors reached 21%)."}, "notes": ["Perturbation theory here doesn't take r²SCAN with spin, so the electronic permittivity is HSE06's, on the same structure.", "The indices and the reflectance, at normal incidence, hold well below the gap and above the vibrations, and the polarisability is by Clausius and Mossotti's relation. A single permittivity is a mean over directions, and the single index and the reflectance follow from the mean electronic permittivity. The principal indices are listed lowest first, and the birefringence is their spread.", "Tensors have x along a and y in the plane of a and b, and a Born tensor is that of the atom at its site's listed position, with a row for each direction of the field. An element's sites are numbered in the structure's order.", "The listed frequencies are harmonic, at Γ and transverse, with each degenerate set given once. Stability away from Γ wasn't calculated.", "The static permittivity is for a cell that keeps its shape, so it leaves out any part from a piezoelectric strain.", "The remaining notes are on the crystal's structure and ground state.", "r²SCAN+U can choose the wrong magnetic order, or give one to a crystal that really has none.", "A U can give moments to a compound with one d electron that really has none, as it does the metal SrVO₃, and VO₂, whose ions really pair."], "caution": "Some of these results are doubtful; see the notes after them.", "structure": {"cell": {"a": 5.067, "b": 5.121, "c": 5.338, "alpha": 90.75, "beta": 91.43, "gamma": 118.07}, "sites": [["Sr", "1a", 0, 0, 0], ["V", "1a", 0.3291, 0.6701, 0.4457], ["Mo", "1a", 0.6563, 0.317, 0.5235], ["O", "1a", 0.0035, 0.3673, 0.678], ["O", "1a", 0.0034, 0.6081, 0.284], ["O", "1a", 0.3802, 0.0017, 0.6888], ["O", "1a", 0.4078, 0.3837, 0.2757], ["O", "1a", 0.6221, 0.6167, 0.6872], ["O", "1a", 0.6173, -0.0036, 0.2845]], "relaxed_in": "r²SCAN+U (U = 1 eV on V and 2.7 eV on Mo)", "starting_structure": "a calculated one from the Alexandria database"}, "values": {"static_permittivity": 18.9, "electronic_permittivity": 4.14, "ionic_permittivity": 14.8, "refractive_index": 2.03, "principal_refractive_indices": [1.75, 2.155, 2.169], "birefringence": 0.419, "reflectance_below_the_gap": 0.116, "electronic_polarisability_Å3_per_formula_unit": 14.9, "static_permittivity_tensor": [[22.7, -0.5, 1.52], [-0.5, 25.2, 0.88], [1.52, 0.88, 8.81]], "electronic_permittivity_tensor": [[4.68, -0.03, 0.16], [-0.03, 4.65, 0.06], [0.16, 0.06, 3.08]], "born_charges_e": [{"site": "Sr", "mean": 2.82, "tensor": [[2.6, -0.18, 0.16], [0.24, 2.48, 0.04], [0, 0.02, 3.38]]}, {"site": "V", "mean": 4.32, "tensor": [[5.93, 0.08, 0.44], [0.04, 5.33, 0.03], [0.37, -0.03, 1.7]]}, {"site": "Mo", "mean": 6.27, "tensor": [[7.2, 0.05, 0.51], [-0.66, 8.02, 0.08], [0.28, 0.24, 3.59]]}, {"site": "O1", "mean": -2.12, "tensor": [[-3.42, -0.58, -0.9], [-0.62, -1.53, 0.21], [-0.67, 0.27, -1.42]]}, {"site": "O2", "mean": -2.23, "tensor": [[-3.51, -0.98, -0.56], [-0.99, -1.88, 0.24], [-0.43, 0.34, -1.3]]}, {"site": "O3", "mean": -2.14, "tensor": [[-1.31, -0.3, 0.51], [-0.41, -3.71, 0.22], [0.55, 0.35, -1.39]]}, {"site": "O4", "mean": -2.25, "tensor": [[-3.06, 1.08, -0.77], [1.11, -2.05, -0.17], [-0.67, -0.23, -1.64]]}, {"site": "O5", "mean": -2.23, "tensor": [[-2.72, 1.19, -0.07], [1.3, -2.57, -0.62], [-0.04, -0.67, -1.41]]}, {"site": "O6", "mean": -2.44, "tensor": [[-1.72, -0.35, 0.69], [-0.02, -4.08, -0.03], [0.59, -0.29, -1.5]]}], "infrared_active_frequencies_cm-1": [113, 123, 133, 162, 172, 206, 235, 249, 254, 269, 307, 325, 369, 397, 462, 464, 491, 568, 577, 606, 686, 704, 761, 808], "permittivity_that_each_adds": [2.06, 1.62, 0.84, 1.27, 0.23, 0.01, 1.65, 1.43, 0.82, 0.35, 0.38, 0.77, 0.89, 0.33, 0.12, 0.12, 0.28, 0.18, 0.58, 0.36, 0.23, 0.17, 0.04, 0.04], "other_optical_frequencies_cm-1": [], "highest_polar_longitudinal_frequency_cm-1": 862}, "ground_state": {"method": "r²SCAN+U", "program": "dft", "energy_above_hull_meV_per_atom": 94, "magnetic_order": "ferromagnetic", "kind_of_order_is_decided_in_this_method": false}, "notes_on_the_results": {"notes": ["Of the 14.8 that the ions add to the mean permittivity, 2.06 comes from the vibration at 113 cm⁻¹ (kinetic energy 66% Sr, 18% O and 13% Mo), 1.65 from that at 235 cm⁻¹ (60% O and 33% Mo) and 1.62 from that at 123 cm⁻¹ (59% Sr and 28% O). The polar vibrations' mean frequency, weighted by what each adds and taken over inverse squares, is 178 cm⁻¹.", "The lowest optical vibration's kinetic energy is 66% Sr, 18% O and 13% Mo, and the highest one's 95% O.", "Where the gap without exact exchange is narrow or closed, as it is here, HSE06's electronic permittivity can be far off.", "For comparison, the crystal was relaxed again and calculated wholly in PBEsol, with a U of 4.38 eV on Mo and 2.4 eV on V. Its volume there is 1.3% smaller. Its gap on the k-mesh is then 1.13 eV. That gives a mean electronic permittivity of 4.97 and a static one of 20.3, with the lowest vibration at 114 cm⁻¹. That relaxation, and any run in PBEsol with phonons or Berry phases, count in this record's times, but not in its values.", "The remaining notes are on the crystal's structure and ground state.", "The magnetic order is undecided, since the lowest states are too close to rank with confidence."]}, "run_times": {"this_property": ["r²SCAN+U finite-difference Γ-point phonons with their ground state (9 atoms, 180 k-points, spin-polarised): 7.9 min on 16 vCPUs (Intel Xeon).", "r²SCAN+U single point with Berry-phase polarisation, 55 runs (9 atoms, 448 k-points, spin-polarised): 21 s to 1.7 min each on 16 vCPUs, summing to 31 min.", "HSE06 single point (9 atoms, 80 k-points, spin-polarised): 3.1 min on 16 vCPUs (Intel Xeon).", "HSE06 DFPT permittivity and Born charges with their ground state (9 atoms, 80 k-points, further k-points of its own for the field's response, spin-polarised): 6.6 min on 32 vCPUs (Intel Xeon).", "PBEsol+U single point, 4 runs (9 atoms, spin-polarised): from 10 s (48 k-points, light settings) to 17 s (90 k-points) on 4 vCPUs (AMD EPYC), summing to 53 s.", "PBEsol+U search for the lowest filling of the orbitals, 2 runs (9 atoms, 3×3×3 k-mesh, spin-polarised, light settings): 8 to 15 s each on 4 vCPUs (AMD EPYC).", "PBEsol+U relaxation, 3 runs (9 atoms, spin-polarised): from 9 s (90 k-points, 8 steps) to 20 s (336 k-points, 2 steps) on 16 vCPUs (AMD EPYC), summing to 48 s.", "PBEsol+U single point with band energies, 3 runs (9 atoms, 336 k-points, spin-polarised): from 16 s (bands at 52 k-points) to 26 s (bands at 262 k-points) on 16 vCPUs (AMD EPYC), summing to 59 s.", "PBEsol+U DFPT Γ-point phonons, permittivity and Born charges with their ground state (9 atoms, 180 k-points, further k-points of its own for the field's response, spin-polarised): 2.7 min on 16 vCPUs (Intel Xeon).", "Together these used 16 vCPU-hours."]}}